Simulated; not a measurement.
{"what": "The passage of one Cd atom through monolayer 1T-HfSe₂ with two Se vacancies, one in each face and as close as they can be.", "series": ["Metals through monolayer 1T-HfSe₂ with two Se vacancies, one in each face and as close as they can be (the metal changes)", "Cd through openings in monolayer 1T-HfSe₂ (the opening changes)", "Cd through sheets with two chalcogen vacancies, one in each face and as close as they can be (the sheet changes)"], "method": "Plane-wave PAW DFT in our DFT code, with a smooth cutoff about 450 eV, Gaussian smearing of 0.01 eV, a dipole correction and a search for lower electronic states at each minimum and top. Structures, and every value that names no other method, are from r²SCAN+rVV10 on Γ alone, at its own lattice constant. The values of HSE06+rVV10, rev-vdW-DF2, RPBE are single points at those structures, and not their own minima or saddles. HSE06's rVV10 has our DFT code's own fitted damping. RPBE has no dispersion. Each value under energies includes the change that r²SCAN+rVV10 gave on a Γ-centred 3×3 k-mesh. The periodic cell is neutral, with one guest, and the sheet free-standing, with no substrate, metal film or field. Energies are static, with no zero-point or thermal terms, and with collinear spin and no spin–orbit coupling.", "search": "The learned potential PET-MAD-S 1.6 proposed the structures: it dropped the atom on up to ten spots of each face (or of one, where they're alike) and put it at 16 random places in the sheet, all within 3.5 Å of the defect's middle, and relaxed 5 ways through, of which 2 had their minima relaxed in DFT. The minima and tops given here were then relaxed in r²SCAN+rVV10, with every atom free and the cell fixed, the tops by a climbing elastic band. The atom was also dropped into the widest channel in r²SCAN+rVV10 itself. The path is the lowest over all those hops, which may be joined through copies by symmetry. Hops that looked far lower than the highest weren't climbed. No path was tried on which the atom stays behind in place of one of the sheet's, so a lower route may exist. The landings and the path were chosen on the coarser k-mesh. In choosing the deepest minimum, one more within 0.15 eV of the lowest was also compared on the finer one.", "lab_check": "The barriers are unchecked, as we found no measured one for a metal's passage through a known opening. Against related measurements, mostly on supported sheets or bulk crystals, r²SCAN+rVV10 missed two of our marks. Taking a top under the free atom's energy plus 0.3 eV as passable, it gave 4 of 5 reported outcomes (3 of them inferred with DFT's help), but not the only one that was blocked, Au at bilayer silica. For K on graphene it gave a binding 46% (0.46 eV) stronger, and a height just over 7% lower, than those on graphite, against marks of 25% and 7%. It met our marks on 6 bond lengths in graphene's holes (1.2% off on average; 4 are EXAFS fits of N-doped carbon powders) and on adatoms' sites and magnetism (5 of 6 right, but not Co's site).", "known_errors": "The search can miss a lower path or minimum. A second one, with other random starts and twice the effort, moved 5 of 58 random cases' barriers by over 0.1 eV: one down by 0.4 eV (53%), and four up by 8 to 14%. Another learned potential led DFT to a barrier over 0.1 eV lower in 2 of 27 (by 4 to 5%), and to such a deeper minimum in 1 of 28 (by 7% of its binding). Cells about twice as large moved 10 barriers by 0.05 eV on average (1.5% of their mean, but 45% of the smallest), and their binding energies by up to 7%, though the cases that depend most on the k-mesh weren't among them. In 4 cases VASP, on the same structures, differed by up to 0.02 eV in the barrier (at most 8%) and up to 0.13 eV in the binding energy (29% of that one).", "definitions": "A minimum counts if the guest has pulled none of the sheet's atoms from its place and lies within 4.3 Å of the defect's axis, or else only where no other was found. A landing is the lowest such one that an atom dropped from that side relaxed into, which can lie within the sheet, or at which the proposed paths stopped at over 2.1 Å from the middle on that side, if the way from there has the same top. A barrier is the path's top over that landing, so it leaves out the energy to get away again afterwards. The binding energy is the free atom's and the empty sheet's, less that of the deepest minimum that counts, which needn't lie on the path. A height is over the sheet's middle plane, as that lies about the atom. The solid metal is hcp Cd.", "empty_sheet": {"cell": "Hf16Se30", "unstrained_lattice_constant_A": 3.755, "faces_are_alike": true, "widest_straight_channel_radius_to_the_nuclei_A": 2.28, "cell_moment_muB": {"r²SCAN+rVV10": 2.0, "HSE06+rVV10": 2.0, "rev-vdW-DF2": 2.0, "RPBE": 2.0}, "about_the_moments": "On the finer k-mesh r²SCAN+rVV10 gives the cell 1.78 μB, so these moments, and the splitting of any levels, come partly from the coarser one.", "highest_filled_and_lowest_empty_level_from_the_upper_vacuum_eV": {"r²SCAN+rVV10": [-4.89, -4.8], "HSE06+rVV10": [-4.94, -4.68]}, "about": "This is the lowest form that was found from starts near the plain cut. One whose atoms have hopped to other sites could be lower.", "largest_move_as_the_opening_relaxed_A": 0.4}, "free_atom_moment_muB": {"r²SCAN+rVV10": 0.0, "HSE06+rVV10": 0.0, "rev-vdW-DF2": 0.0, "RPBE": 0.0}, "energies": {"barrier_from_above_eV": {"r²SCAN+rVV10": 1.18, "HSE06+rVV10": 1.21, "rev-vdW-DF2": 1.19, "RPBE": 1.47}, "binding_energy_eV": {"r²SCAN+rVV10": 1.26, "HSE06+rVV10": 1.26, "rev-vdW-DF2": 1.07, "RPBE": 0.47}, "top_over_the_free_atom_eV": {"r²SCAN+rVV10": -0.02, "HSE06+rVV10": 0.03, "rev-vdW-DF2": 0.12, "RPBE": 1.01}, "top_over_the_deepest_minimum_eV": {"r²SCAN+rVV10": 1.24, "HSE06+rVV10": 1.29, "rev-vdW-DF2": 1.19, "RPBE": 1.49}, "deepest_minimum_over_the_solid_metal_eV": {"r²SCAN+rVV10": 0.07}, "top_over_the_solid_metal_eV": {"r²SCAN+rVV10": 1.31}, "deepest_minimum_over_an_adatom_on_the_perfect_sheet_eV": {"r²SCAN+rVV10": -1.0, "HSE06+rVV10": -1.0, "rev-vdW-DF2": -0.89, "RPBE": -0.63}, "top_over_an_adatom_on_the_perfect_sheet_eV": {"r²SCAN+rVV10": 0.23, "HSE06+rVV10": 0.29, "rev-vdW-DF2": 0.3, "RPBE": 0.85}}, "rates": {"about": "log₁₀ of the passages a second of an atom at the upper landing, by Arrhenius's law with an assumed, and not calculated, attempt frequency of 10¹³ per second. It leaves out getting away on the far side, and the atom's leaving by easier ways.", "at_100_C": {"r²SCAN+rVV10": -2.9, "HSE06+rVV10": -3.3, "rev-vdW-DF2": -3.1, "RPBE": -6.9, "spread_in_decades": 3.9}, "at_400_C": {"r²SCAN+rVV10": 4.2, "HSE06+rVV10": 3.9, "rev-vdW-DF2": 4.1, "RPBE": 2.0, "spread_in_decades": 2.2}}, "landing_from_above": {"height_A": 1.78, "nearest_neighbours_A": {"Hf": [3.08, 3.08, 3.15]}, "guest_hirshfeld_moment_muB": 0.0, "guest_bader_charge_e": 0.01, "largest_move_of_a_sheet_atom_A": 0.16, "cell_moment_muB": {"r²SCAN+rVV10": 0.0, "HSE06+rVV10": 0.0, "rev-vdW-DF2": 0.0, "RPBE": 0.0}, "about_the_moments": "On the finer k-mesh r²SCAN+rVV10 gives the cell 0.22 μB, so these moments, and the splitting of any levels, come partly from the coarser one.", "highest_filled_and_lowest_empty_level_from_the_upper_vacuum_eV": {"r²SCAN+rVV10": [-4.74, -4.56], "HSE06+rVV10": [-4.77, -4.43]}}, "deepest_minimum": {"height_A": 1.87, "nearest_neighbours_A": {"Hf": [3.09, 3.09, 3.15]}, "guest_hirshfeld_moment_muB": 0.09, "guest_bader_charge_e": -0.01, "largest_move_of_a_sheet_atom_A": 0.11, "cell_moment_muB": {"r²SCAN+rVV10": 0.0, "HSE06+rVV10": 0.0, "rev-vdW-DF2": 0.0, "RPBE": 0.0}, "about_the_moments": "On the finer k-mesh r²SCAN+rVV10 gives the cell 0.26 μB, so these moments, and the splitting of any levels, come partly from the coarser one.", "highest_filled_and_lowest_empty_level_from_the_upper_vacuum_eV": {"r²SCAN+rVV10": [-4.72, -4.58], "HSE06+rVV10": [-4.76, -4.45]}}, "top_of_the_path": {"height_A": 0.13, "nearest_neighbours_A": {"Hf": [2.71, 2.71, 3.01], "Se": [2.73, 2.73]}, "guest_hirshfeld_moment_muB": 0.01, "guest_bader_charge_e": -0.15, "largest_move_of_a_sheet_atom_A": 0.43, "cell_moment_muB": {"r²SCAN+rVV10": 0.0, "HSE06+rVV10": 0.0, "rev-vdW-DF2": 0.0, "RPBE": 0.0}, "highest_filled_and_lowest_empty_level_from_the_upper_vacuum_eV": {"r²SCAN+rVV10": [-4.92, -4.72], "HSE06+rVV10": [-4.97, -4.6]}, "energy_of_bending_the_sheet_alone_eV": 0.45}, "path": {"about": "From above to below, in r²SCAN+rVV10, without the finer mesh. Energies count from the landing from above, and the images' include the smearing's entropy.", "steps": [{"minimum_eV": 0.0, "height_A": 1.78, "nearest_neighbours_A": {"Hf": [3.08, 3.08, 3.15]}}, {"hop": "climbed", "images_height_A": [1.78, 1.46, 0.85, 0.13, -0.47, -0.9, -1.43, -1.78], "images_eV": [0.0, 0.18, 0.86, 1.33, 1.03, 0.6, 0.12, 0.0], "images_cell_moment_muB": [0, 0, 0, 0, 0, 0, 0, 0]}, {"minimum_eV": 0.0, "height_A": -1.78, "nearest_neighbours_A": {"Hf": [3.08, 3.08, 3.15]}}], "crosses_this_far_from_the_axis_A": 0.6}, "structures": {"about": "Cartesian positions in Å, from r²SCAN+rVV10, of the guest and of 24 of the sheet's atoms about its way.", "cell": [[15.019, 0.0, 0.0], [-7.51, 13.007, 0.0], [0.0, 0.0, 17.0]], "empty": ["Hf -1.10 1.91 0.00", "Hf -2.87 4.96 0.00", "Se -0.92 3.84 1.60", "Se -2.86 2.72 -1.60", "Hf 2.87 -4.96 0.00", "Hf 1.10 -1.91 0.00", "Se 2.86 -2.72 1.60", "Se 0.92 -3.84 -1.60", "Hf 3.10 1.79 -0.24", "Se 4.64 0.57 1.47", "Se 2.68 -0.51 -1.49", "Hf 0.95 4.90 -0.06", "Se 2.81 3.73 1.47", "Se 0.90 2.58 -1.49", "Hf 4.72 -1.63 -0.06", "Se 4.85 2.80 -1.69", "Se -4.85 -2.80 1.69", "Hf -4.72 1.63 0.06", "Se -2.68 0.51 1.49", "Se -4.64 -0.57 -1.47", "Hf -0.95 -4.90 0.06", "Hf -3.10 -1.79 0.24", "Se -0.90 -2.58 1.49", "Se -2.81 -3.73 -1.48"], "landing_from_above": ["Cd 0.82 0.48 1.74", "Hf -1.13 2.06 -0.04", "Hf -2.88 4.99 -0.01", "Se -0.92 3.91 1.63", "Se -2.92 2.77 -1.65", "Hf 2.88 -4.98 -0.01", "Hf 1.22 -2.01 -0.04", "Se 2.93 -2.75 1.63", "Se 0.94 -3.92 -1.65", "Hf 2.99 1.72 -0.18", "Se 4.62 0.55 1.52", "Se 2.74 -0.55 -1.53", "Hf 0.95 4.94 -0.05", "Se 2.79 3.73 1.52", "Se 0.89 2.65 -1.53", "Hf 4.75 -1.65 -0.05", "Se 4.78 2.76 -1.63", "Se -4.83 -2.79 1.71", "Hf -4.75 1.66 0.04", "Se -2.62 0.53 1.42", "Se -4.63 -0.56 -1.48", "Hf -0.94 -4.94 0.04", "Hf -3.11 -1.80 0.22", "Se -0.85 -2.54 1.42", "Se -2.80 -3.73 -1.48"], "deepest_minimum": ["Cd 0.93 0.54 1.82", "Hf -1.10 1.94 -0.04", "Hf -2.86 4.96 -0.01", "Se -0.90 3.84 1.60", "Se -2.90 2.74 -1.62", "Hf 2.86 -4.96 -0.01", "Hf 1.13 -1.92 -0.04", "Se 2.88 -2.70 1.60", "Se 0.92 -3.88 -1.61", "Hf 3.01 1.74 -0.21", "Se 4.62 0.56 1.50", "Se 2.73 -0.54 -1.55", "Hf 0.95 4.92 -0.07", "Se 2.80 3.73 1.50", "Se 0.90 2.63 -1.55", "Hf 4.74 -1.64 -0.07", "Se 4.81 2.78 -1.65", "Se -4.83 -2.79 1.71", "Hf -4.74 1.63 0.06", "Se -2.65 0.53 1.48", "Se -4.63 -0.56 -1.47", "Hf -0.95 -4.92 0.06", "Hf -3.09 -1.78 0.24", "Se -0.86 -2.56 1.48", "Se -2.80 -3.73 -1.47"], "top_of_the_path": ["Cd -0.52 -0.30 0.14", "Hf -1.26 2.30 -0.03", "Hf -2.92 5.07 -0.02", "Se -0.96 4.06 1.68", "Se -3.02 2.85 -1.71", "Hf 2.93 -5.07 -0.02", "Hf 1.36 -2.24 -0.04", "Se 3.04 -2.86 1.68", "Se 0.96 -4.04 -1.71", "Hf 3.03 1.75 -0.21", "Se 4.62 0.55 1.50", "Se 2.71 -0.58 -1.45", "Hf 0.94 4.97 -0.02", "Se 2.79 3.72 1.50", "Se 0.86 2.64 -1.45", "Hf 4.78 -1.67 -0.02", "Se 4.78 2.76 -1.66", "Se -4.86 -2.81 1.72", "Hf -4.77 1.70 -0.03", "Se -2.71 0.64 1.48", "Se -4.61 -0.58 -1.45", "Hf -0.91 -4.99 -0.03", "Hf -3.12 -1.80 0.29", "Se -0.80 -2.67 1.48", "Se -2.81 -3.71 -1.45"]}, "run_times": ["relaxation with r²SCAN+rVV10 in our DFT code (3 atoms): 8 s on 8 vCPUs (AMD EPYC).", "starting structures, relaxed by the learned potential PET-MAD-S 1.6 (46 atoms): 51 s on 4 vCPUs (AMD EPYC).", "r²SCAN+rVV10 relaxations in our DFT code, with searches for lower electronic states, 19 runs (46 to 47 atoms): 120 to 891 s each on 16 vCPUs (AMD EPYC, AMD EPYC 9755).", "a search for resting places and paths, by the learned potential PET-MAD-S 1.6 (47 atoms): 160 s on 8 vCPUs (AMD EPYC).", "r²SCAN+rVV10 climbing elastic band in our DFT code, with a search for lower electronic states at its top, 2 runs (47 atoms): 293 to 845 s each on 16 vCPUs (AMD EPYC, AMD EPYC 9755).", "single points in our DFT code, with searches for lower electronic states, by r²SCAN+rVV10, rev-vdW-DF2, RPBE, 5 runs (1 to 47 atoms): 18 to 2,181 s each on 16 vCPUs (AMD EPYC, AMD EPYC 9755, Intel Xeon).", "HSE06+rVV10 single point in our DFT code, started from r²SCAN+rVV10's, with searches for lower electronic states, 3 runs (47 atoms): 54 to 119 s each on one H100.", "single points in our DFT code, with searches for lower electronic states, by r²SCAN+rVV10 (46 atoms): 256 s on 16 vCPUs (Intel Xeon).", "HSE06+rVV10 single point in our DFT code, started from r²SCAN+rVV10's, with searches for lower electronic states, 2 runs (1 to 46 atoms): 13 to 49 s each on one H200.", "r²SCAN+rVV10 relaxation of the solid metal in our DFT code (2 atoms): 8 s on 8 vCPUs (AMD EPYC)."]}